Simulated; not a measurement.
{"formula": "ErSi2", "space_group": "P6/mmm", "property": "relaxed structure and ground state", "method": {"name": "BEEF-vdW", "program": "VASP 6.6.1", "in_general": "The crystal is relaxed with density functional theory in VASP, a plane-wave PAW code, using BEEF-vdW, a nonlocal van der Waals functional that was trained on molecules, solids and surfaces, with spin. DFT starts from a learned potential's guess (PET-MAD or PET-OMat) where that lies near the starting structure, and from the starting structure too where the guess goes far. A few collinear magnetic orders are tried wherever a moment survives, and the relaxation keeps the starting symmetry unless such an order lowers it. All this is at 0 K, for perfectly ordered crystals, without zero-point energy, spin–orbit coupling or a Hubbard U. VASP gives the energies, forces and stresses, and our own optimiser moves the atoms and the cell, with the stress corrected for the finite cutoff.", "caveats": ["Holding 4f in the core can leave false steps in formation energy against La and Lu, which keep it in the valence. We haven't measured them in BEEF-vdW. A frozen 4f shell overstates the lanthanides' contraction. In our r²SCAN tests against measured cells, insulators' volumes were typically 2% too large with Pr or Nd and 1 to 2% too small with Dy to Tm, against 0.5% too large with Y, La or Lu.", "The real crystal lacks some of its Si. This is the ideal structure, with none missing.", "Our PAW files hold the 4f electrons of Er in the core, as those of a trivalent ion, so its 4f moments and levels are left out unless a method treats that shell by name."]}, "notes": ["Er is calculated as trivalent, with its 4f electrons held in the core, so their moment and levels are left out.", "Holding 4f in the core can leave false steps in formation energy against La and Lu, which keep it in the valence. We haven't measured them in BEEF-vdW. A frozen 4f shell overstates the lanthanides' contraction. In our r²SCAN tests against measured cells, insulators' volumes were typically 2% too large with Pr or Nd and 1 to 2% too small with Dy to Tm, against 0.5% too large with Y, La or Lu."], "structure": {"cell": {"a": 4.076, "c": 3.864}, "sites": [["Er", "1a", 0, 0, 0], ["Si", "2d", "1/3", "2/3", 0.5]], "relaxed_in": "BEEF-vdW", "starting_structure": "a calculated one from the Materials Project", "before_relaxation": {"space_group": "P6/mmm", "cell": {"a": 4.07, "c": 3.862}, "sites": [["Er", "1a", 0, 0, 0], ["Si", "2d", "1/3", "2/3", 0.5]]}}, "values": {"volume_Å3_per_atom": 18.53, "density_g_per_cm3": 6.67, "formation_energy_eV_per_atom": -0.453, "band_gap_eV": 0.0, "magnetic_order_without_4f_moments": "none"}, "notes_on_the_results": {"notes": ["Relaxed ErSi₂: space group P6/mmm, 3 atoms in the primitive cell, 18.53 Å³ per atom, 6.67 g/cm³", "Neighbours: Er has 12 Si at 3.04 Å. Si has 3 Si at 2.35 Å and 6 Er at 3.04 Å. The shortest Er–Er distance is 3.86 Å.", "Formation energy: −0.453 eV per atom, from hcp Er (space group P6_3/mmc) and Si (space group Fd-3m).", "Magnetism: no moments. No lower state came from starting with parallel spins. Er's 4f moment is left out, since its 4f electrons are held in the core.", "Band gap (BEEF-vdW): none, so it is a metal. The density of states at the Fermi level, averaged over about 0.1 eV, is 0.64 per eV per atom."]}, "run_times": {"this_calculation": ["The learned potential PET-OMat, first guess at the structure, which DFT may not use (3 atoms): 8 s on 4 vCPUs (AMD EPYC).", "VASP, BEEF-vdW single point, 3 runs (3 atoms, light settings): from 13 s (8×8×8 k-mesh) to 20 s (8×8×8 k-mesh, spin-polarised) on 16 vCPUs (AMD EPYC), summing to 52 s.", "The learned potential PET-OMat, finite-difference Hessian to precondition DFT's relaxation, 2 runs (3 atoms): 11 to 13 s each on 4 vCPUs (AMD EPYC).", "VASP, BEEF-vdW relaxation, 2 runs (3 atoms): 45 s (392 k-points, 5 steps) and 1.8 min (2,366 k-points, 4 steps) on 16 vCPUs (AMD EPYC).", "VASP, BEEF-vdW single point with band energies (3 atoms, 10×10×10 k-mesh, bands at 188 k-points): 49 s on 16 vCPUs (AMD EPYC).", "Together these used 70 vCPU-minutes."]}}